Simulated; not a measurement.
{"formula": "PbO", "space_group": "Aem2", "property": "band gap", "method": {"name": "HSE06, without phonons or spin–orbit coupling, but for the values that name the coupling", "program": "dft", "known_error": "In our tests on 56 compounds of Tl, Pb or Bi, HSE06 without spin–orbit coupling missed the measured gap by 0.5 eV on average, and was usually too wide."}, "notes": ["HSE06's band edges were sought on its k-mesh, at points where the ground state's bands lie at or near their edges, and where its own levels pointed to a narrower gap. So a place that symmetry doesn't fix is usually taken from those bands, and is only rough.", "The change that spin–orbit coupling makes to the gap is from HSE06 made self-consistent with it.", "In our tests on 16 gaps under 4 eV, HSE06 with the coupling was 0.2 eV narrower than measured on average, and it can be 1 eV narrower in an ionic crystal.", "Coordinates of k are in the reciprocal axes of the conventional cell."], "caution": "The crystal's structure or ground state is in some doubt; see the notes after the results.", "values": {"band_gap_eV": 2.56, "gap_type": "indirect", "valence_top_at": "Γ", "conduction_bottom_at": "near k = (0.5, 0.39, 0.39)", "least_direct_gap_eV": 2.81, "least_direct_gap_at": "near k = (0.5, 0.38, 0.38)", "band_gap_with_spin_orbit_eV": 2.37, "least_direct_gap_with_spin_orbit_eV": 2.6}, "measured": ["Measured on PbO (α, P4/nmm): band gap 1.96 eV (direct).", "Measured on PbO (tetragonal, P4/nmm): band gap 1.9 eV (indirect).", "Measured on PbO (phase not stated): band gap 2.8 eV.", "Measured on PbO (P4/nmm): smallest direct gap 2.84 eV (300 K, optical absorption)."], "structure": {"cell": {"a": 6.057, "b": 4.871, "c": 5.07}, "sites": [["Pb", "4c", 0.229, 0.25, 0], ["O", "4c", 0.1344, 0.25, 0.444]], "relaxed_in": "r²SCAN+rVV10", "starting_structure": "a calculated one from the Open Quantum Materials Database"}, "ground_state": {"method": "r²SCAN+rVV10", "program": "dft", "energy_above_hull_meV_per_atom": 36, "band_gap_eV": 2.06, "band_gap_with_spin_orbit_eV": 1.87, "magnetic_order": "none"}, "notes_on_the_results": {"notes": ["The remaining notes are on the crystal's structure and ground state.", "The crystal lies 36 meV per atom above another structure of this formula, a measured one (COD 9012701) in space group P4/nmm."]}, "run_times": {"this_property": ["HSE06 single point with band energies, 2 runs (4 atoms, bands at 3 k-points): 5 s (75 k-points) and 9 s (128 k-points) on 16 vCPUs (AMD EPYC).", "HSE06+SOC single point with band energies (4 atoms, 75 k-points, bands at 3 k-points): 23 s on 16 vCPUs (AMD EPYC).", "Together these used 9.9 vCPU-minutes."]}}